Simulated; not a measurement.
{"formula": "Na3Cd2Cl7", "space_group": "Cmc2_1", "property": "effective masses", "method": {"name": "r²SCAN without spin–orbit coupling or phonons, as the bare bands' conductivity masses, averaged over each edge's carriers at 300 K", "program": "The DFT code and BoltzTraP2 26.3.1", "known_error": "We have no test on bands as narrow as its holes', whose masses depend strongly on the functional, and whose real carriers often hop as small polarons, while in our tests the electrons' masses of 12 semiconductors were 8% off HSE06's."}, "notes": ["A carrier's mass is the harmonic mean over directions.", "The distance to the next band is the least at one k-point, among the states within 0.1 eV of the edge.", "The remaining notes are on the crystal's structure and ground state.", "The gap of a halide in r²SCAN is typically 25 to 35% too narrow, by our tests."], "structure": {"cell": {"a": 23.464, "b": 6.773, "c": 7.24}, "sites": [["Na", "4a", 0, 0.2245, 0], ["Na", "8b", 0.1918, 0.2501, 0.1828], ["Cd", "8b", 0.1049, 0.2477, 0.5897], ["Cl", "4a", 0, 0.385, 0.6381], ["Cl", "8b", 0.0752, 0.0728, 0.2715], ["Cl", "8b", 0.1337, 0.4353, 0.8953], ["Cl", "8b", 0.2068, 0.1196, 0.54]], "relaxed_in": "r²SCAN", "starting_structure": "a calculated one from the Alexandria database"}, "values": {"electron_mass_mₑ": 0.51, "electron_masses_by_direction_mₑ": {"along c": 0.47, "along b": 0.51, "along a": 0.55}, "electron_density_of_states_mass_mₑ": 0.49, "effective_density_of_conduction_states_at_300_K_per_cm3": 8.7e+18, "conduction_bottom_at": "Γ", "distance_to_the_next_conduction_band_eV": 0.9, "hole_mass_mₑ": 6.5, "hole_masses_by_direction_mₑ": {"along c": 3.9, "along b": 5.9, "along a": 27}, "hole_density_of_states_mass_mₑ": 11, "effective_density_of_valence_states_at_300_K_per_cm3": 9.7e+20, "valence_top_at": "Γ", "distance_to_the_next_valence_band_eV": 0.0}, "ground_state": {"method": "r²SCAN", "program": "dft", "energy_above_hull_meV_per_atom": 21, "magnetic_order": "none"}, "run_times": {"this_property": ["r²SCAN single point with band energies, 6 runs (24 atoms, 20 k-points): from 23 s (bands at 54 k-points) to 2.2 min (bands at 320 k-points) on 16 vCPUs, summing to 6.5 min.", "BoltzTraP2, band interpolation and Boltzmann transport (24 atoms, 13 bands, 456 irreducible k-points): 13 s on 4 vCPUs (AMD EPYC).", "Together these used 1.8 vCPU-hours."]}}